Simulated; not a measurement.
{"formula": "BaMgS2", "space_group": "Cmcm", "property": "relaxed structure and formation energy", "method": {"name": "r²SCAN+rVV10", "program": "dft"}, "notes": ["A learned potential took the relaxation's first steps, and DFT finished it. No distortion of lower symmetry was looked for, except any that an order of spins or orbitals brings, so the crystal may be unstable against one.", "The hull is built from a list of measured and predicted phases of these elements, in the same method. Most of those were relaxed by a learned potential and then loosely by DFT, which in a few left the potential's cell as it was.", "A label such as S1 counts that element's sites, in the structure's order.", "The formation energy is relative to bcc Ba, hcp Mg and orthorhombic S₈.", "The gap in r²SCAN+rVV10 is typically 20 to 30% too narrow, by our tests."], "caution": "Some of these results are doubtful; see the notes after them.", "values": {"formation_energy_eV_per_atom": -2.051, "energy_above_hull_meV_per_atom": 23, "cohesive_energy_eV_per_atom": 4.6, "band_gap_eV": 2.64, "gap_is_direct": false, "least_direct_gap_eV": 2.76, "density_g_per_cm3": 3.6, "volume_Å3_per_atom": 26.0, "magnetic_order": "none", "dimensions_of_bonding": 3, "is_polar": false, "nearest_neighbours_Å": {"Mg–S": 2.41, "Ba–S": 3.19}, "neighbours": {"Ba": "8 S (2 at 3.19, 4 at 3.21 and 2 at 3.77 Å) and 1 Mg at 3.74 Å", "Mg": "4 S (2 at 2.41 and 2 at 2.45 Å) [MgS₄ tetrahedron, angles 95 to 115°]", "S1": "2 Mg at 2.41 Å (180° apart) and 4 Ba at 3.21 Å", "S2": "2 Mg at 2.45 Å (115° apart) and 4 Ba (2 at 3.19 and 2 at 3.77 Å)"}, "lowest_mixture_of_other_formulas": [{"formula": "BaS", "space_group": "Fm-3m", "share_of_atoms": 0.5, "formation_energy_eV_per_atom": -2.448, "structure_is_from": "the Materials Project"}, {"formula": "MgS", "space_group": "Fm-3m", "share_of_atoms": 0.5, "formation_energy_eV_per_atom": -1.699, "structure_is_from": "the Materials Project"}], "energy_above_that_mixture_meV_per_atom": 23}, "structure": {"cell": {"a": 4.136, "b": 14.124, "c": 7.123}, "sites": [["Ba", "4c", 0, 0.3798, 0.25], ["Mg", "4c", 0, 0.1153, 0.25], ["S", "4a", 0, 0, 0], ["S", "4c", 0, 0.7077, 0.25]], "relaxed_in": "r²SCAN+rVV10", "before_relaxation": {"source": "a calculated one, made by putting other elements into a structure from the Materials Project or the Crystallography Open Database and relaxing it with the learned potential PET-OMat", "space_group": "Cmcm", "cell": {"a": 4.173, "b": 14.244, "c": 7.213}, "sites": [["Ba", "4c", 0, 0.3802, 0.25], ["Mg", "4c", 0, 0.1153, 0.25], ["S", "4a", 0, 0, 0], ["S", "4c", 0, 0.7074, 0.25]]}}, "notes_on_the_results": {"notes": ["In a separate calculation of its elastic constants at 0 K, a strain lowered the structure's energy, so it came out mechanically unstable. These values are for it undistorted.", "Through its 8 S, Ba shares faces with 2 Ba, edges with 6 Ba and 7 Mg, and corners with 6 Ba and 2 Mg. Through its 4 S, Mg shares edges with 7 Ba, and corners with 2 Ba and 4 Mg (Mg–S–Mg 115 to 180°).", "Another structure of this formula, one from OQMD in space group Pmmn, lies 5 meV per atom below the crystal. That structure has a formation energy of −2.056 eV per atom and 25.2 Å³ per atom, and is listed with 8 atoms in its primitive cell. On its own mesh of k-points, that structure's gap is 2.6 eV in r²SCAN+rVV10.", "No moments survive from a start with parallel spins.", "The band gap is indirect, from Γ to the zone-boundary point k = (0, 1, 0). The least direct gap lies at the zone-boundary point k = (0, 1, 0). Here k is in the reciprocal axes of the conventional cell."], "on_the_method": {"known_error": "On compounds with a large volume per atom in our tests, it missed measured formation enthalpies by 0.06 eV per atom and volumes by 1.7% on average. Its competing phases and elements may have used any of our builds. Put on one zero, their energies agreed within 0.13 meV per atom in nine of ten, but about one magnetic run in fifty ended in another state."}}, "run_times": {"relaxation_and_ground_state": ["r²SCAN+rVV10 single point, 2 runs (8 atoms): 8 s (48 k-points, spin-polarised) and 10 s (192 k-points) on 4 vCPUs (AMD EPYC).", "r²SCAN+rVV10 relaxation (8 atoms, 48 k-points, 5 steps): 10 s on 4 vCPUs (AMD EPYC).", "r²SCAN+rVV10 single point with band energies, 2 runs (8 atoms, 48 k-points): 7 s (bands at 8 k-points) and 12 s (bands at 71 k-points) on 4 vCPUs (AMD EPYC).", "Together these used 3.1 vCPU-minutes."]}}